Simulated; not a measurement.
{"formula": "SrSnSiO5", "space_group": "C2/c", "property": "band gap under pressure", "method": {"name": "r²SCAN, from cells of slightly less and more volume with the shape and atoms relaxed, at 0 K", "program": "dft", "known_error": "In our tests of r²SCAN on nine mostly stiff crystals without moments, the gap's dE/d ln V was on average 1.0 eV from the measured one and its dE/dP 7 meV per GPa, though a soft crystal's error per GPa can be many times that."}, "notes": ["The slopes leave out spin–orbit coupling, which can change them.", "The remaining notes are on the crystal's structure and ground state.", "The gap in r²SCAN is typically 20 to 30% too narrow, by our tests."], "caution": "Some of these results are doubtful; see the notes after them.", "structure": {"cell": {"a": 6.823, "b": 9.149, "c": 7.228, "beta": 113.55}, "sites": [["Sr", "4e", 0, 0.3383, 0.25], ["Sn", "4a", 0, 0, 0], ["Si", "4e", 0, 0.686, 0.25], ["O", "4e", 0, 0.079, 0.25], ["O", "8f", 0.1, 0.2109, 0.6223], ["O", "8f", 0.1796, 0.4239, 0.9085]], "relaxed_in": "r²SCAN", "starting_structure": "a calculated one from the Alexandria database"}, "values": {"gap_slope_with_pressure_meV_per_GPa": 70.5, "gap_slope_with_log_volume_eV": -8.77, "least_direct_gap_slope_with_log_volume_eV": -8.46, "hydrostatic_bulk_modulus_GPa": 124}, "ground_state": {"method": "r²SCAN", "program": "dft", "energy_above_hull_meV_per_atom": 7, "band_gap_eV": 4.0, "band_gap_with_spin_orbit_eV": 4.0, "magnetic_order": "none"}, "notes_on_the_results": {"notes": ["With 2% less and more volume (steps of 0.02 in ln V), and the shape and atoms relaxed, the pressure changes by +2.59 and −2.39 GPa, which is a bulk modulus of 124 GPa. Each 1% of volume changes a by 0.48%, b by 0.18% and c by 0.42%, and the angles too.", "The r²SCAN gap changes by +173 meV when squeezed and by −177 meV when stretched, so dE/d ln V is −8.77 eV and dE/dP is 70.5 meV per GPa.", "The least direct gap changes by +168 meV when squeezed and by −171 meV when stretched, so its dE/d ln V is −8.46 eV and its dE/dP is 68.1 meV per GPa.", "Its elastic constants didn't settle whether the structure is mechanically stable, and these results are for it with its symmetry kept."]}, "run_times": {"this_property": ["r²SCAN relaxation in a fixed cell, 7 runs (16 atoms, 192 k-points): from 11 s (2 steps) to 27 s (5 steps) on 16 vCPUs (AMD EPYC), summing to 2.0 min.", "r²SCAN single point with band energies, 3 runs (16 atoms, bands at 59 k-points): from 9 s (48 k-points) to 12 s (45 k-points) on 16 vCPUs (AMD EPYC), summing to 33 s.", "Together these used 41 vCPU-minutes."]}}